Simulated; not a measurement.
{"material": "4 layers of MoS₂, stacked as AbA BcB AbA BcB, with added electrons or holes", "series": ["4 layers of MoS₂, stacked as AbA BcB AbA BcB: the density of added electrons changes"], "method": "Plane-wave PAW DFT in VASP, for free-standing layers, in r²SCAN+rVV10, rev-vdW-DF2, rev-vdW-DF2 with spin–orbit coupling and LDA at 380 eV and 27×27 k-points. Each method's structures were relaxed with no field or carriers, and their atoms are held, so only the electrons respond. Electrons are added, or for a negative density taken away, with Fermi–Dirac fillings at 300 K and a truncated Coulomb interaction. So their field is the same on both sides, as between two distant, equal gates. A point is null where that field would pull the electrons out into the vacuum. Energies are the electrons' free energies. There is no magnetism, and spin–orbit coupling only where it's named, though it can decide which valleys the carriers fill. VASP's BRMIX warning comes at the first mixing, since the runs start from neutral atoms. With added electrons, the band edge is also sought between the k-points, every 0.02 Å⁻¹ along the lines of symmetry. Each layer's type of structure is assumed, and it may never have been made in that form. The FFT grids are set by hand, so that compared runs share them, and VASP warns wherever one is under its accurate size.", "definitions": "A stacking's letters are its planes' sites from the bottom, with capitals for the anions and a space between layers. The potential's step is the electrostatic potential in the vacuum above less that below, and so is positive where the dipole points up. With carriers, each side's sloping potential is carried on to the plane midway between the outermost atoms. Each list runs over the stated points.", "known_errors": ["Against measurements, r²SCAN+rVV10's mean absolute error, as a share of their mean, is 38% for the steps of MoS₂'s and WSe₂'s bilayers with up to 5×10¹² carriers/cm² (Deb et al., arXiv:2206.12215; 9 values, mostly too high; 82% in changes between like cases, with 8 of 13 the right way; mark missed). The marks are our own, and were set beforehand. In rev-vdW-DF2 with spin–orbit coupling the error is 52%, with 13 of those changes the right way. Those devices had one gate, where this calculation has two, and their authors warn that the probe underestimates the step under a gate.", "With the atoms held, the lattice's own response is missing."], "added_electrons_1e13_per_cm2": [-3, -1, -0.3, 0, 0.3, 1, 3], "stack": {"potential's_step_mV": {"r²SCAN+rVV10": [-48.9, -58.5, -56.7, -54.4, -41.7, -24.9, -14.5], "rev-vdW-DF2": [-61.0, -68.4, -65.6, -63.0, -63.2, -57.9, -32.4], "rev-vdW-DF2 with spin–orbit coupling": [-60.9, -68.3, -65.6, -62.9, -63.3, -58.1, -32.4], "LDA": [-89.3, -91.9, -87.8, -84.9, -85.3, -82.3, -60.8]}, "carriers'_share_on_each_layer_from_the_bottom": {"r²SCAN+rVV10": [[0.17, 0.34, 0.31, 0.18], [0.12, 0.4, 0.35, 0.12], [0.11, 0.42, 0.36, 0.1], null, [0.35, 0.13, 0.39, 0.12], [0.38, 0.11, 0.29, 0.22], [0.41, 0.08, 0.18, 0.33]], "rev-vdW-DF2": [[0.16, 0.36, 0.32, 0.17], [0.12, 0.41, 0.35, 0.12], [0.11, 0.43, 0.36, 0.1], null, [0.17, 0.29, 0.4, 0.14], [0.2, 0.28, 0.37, 0.15], [0.27, 0.23, 0.3, 0.2]], "rev-vdW-DF2 with spin–orbit coupling": [[0.16, 0.36, 0.32, 0.17], [0.12, 0.41, 0.35, 0.12], [0.11, 0.43, 0.36, 0.1], null, [0.17, 0.29, 0.4, 0.14], [0.2, 0.27, 0.37, 0.15], [0.27, 0.23, 0.31, 0.2]], "LDA": [[0.14, 0.38, 0.33, 0.15], [0.12, 0.42, 0.35, 0.11], [0.11, 0.44, 0.36, 0.1], null, [0.17, 0.28, 0.41, 0.14], [0.19, 0.28, 0.38, 0.15], [0.24, 0.25, 0.34, 0.17]]}, "Fermi_level_over_the_carriers'_band_edge_meV": {"r²SCAN+rVV10": [-85.0, -20.0, 22.0, null, -60.0, -23.0, 18.0], "rev-vdW-DF2": [-83.0, -19.0, 23.0, null, -72.0, -39.0, -7.0], "rev-vdW-DF2 with spin–orbit coupling": [-83.0, -20.0, 23.0, null, -57.0, -23.0, 11.0], "LDA": [-96.0, -24.0, 20.0, null, -69.0, -36.0, -1.0]}}, "r²SCAN+rVV10_structure_of_the_stack": {"cell_A": [[2.7463, -1.5856, 0.0], [2.7463, 1.5856, 0.0], [0.0, 0.0, 37.0]], "fractional_positions": {"S": "0.0000 0.0000 0.2059; 0.0000 0.0000 0.2901; 0.3333 0.3333 0.3739; 0.3333 0.3333 0.4582; 0.0000 0.0000 0.5418; 0.0000 0.0000 0.6260; 0.3333 0.3333 0.7099; 0.3333 0.3333 0.7942", "Mo": "0.3333 0.3333 0.2480; 0.6667 0.6667 0.4161; 0.3333 0.3333 0.5839; 0.6667 0.6667 0.7520"}}, "run_times": ["r²SCAN+rVV10 relaxation in VASP, 2 runs (3 atoms): 91 to 117 s each on 8 vCPUs (AMD EPYC).", "r²SCAN+rVV10 relaxation in VASP (12 atoms): 429 s on 16 vCPUs (AMD EPYC).", "r²SCAN+rVV10 single point with carriers in VASP, 4 runs (12 atoms): 266 to 424 s each on 32 vCPUs (AMD EPYC, Intel Xeon).", "r²SCAN+rVV10 single point and bands with carriers in VASP, 3 runs (12 atoms): 541 to 885 s each on 32 vCPUs (AMD EPYC, Intel Xeon).", "rev-vdW-DF2 relaxation in VASP, 2 runs (3 to 12 atoms): 71 to 430 s each on 8 vCPUs (AMD EPYC).", "rev-vdW-DF2 single point with carriers in VASP, 4 runs (12 atoms): 122 to 235 s each on 32 vCPUs (AMD EPYC).", "rev-vdW-DF2 single point and bands with carriers in VASP, 3 runs (12 atoms): 226 to 451 s each on 32 vCPUs (AMD EPYC, Intel Xeon).", "rev-vdW-DF2 single point with carriers and spin–orbit coupling in VASP, 4 runs (12 atoms): 2,718 to 4,014 s each on 32 vCPUs (AMD EPYC, Intel Xeon).", "rev-vdW-DF2 single point and bands with carriers and spin–orbit coupling in VASP, 3 runs (12 atoms): 1,626 to 3,099 s each on 32 vCPUs (AMD EPYC, Intel Xeon).", "LDA relaxation in VASP, 2 runs (3 to 12 atoms): 29 to 405 s each on 8 vCPUs (AMD EPYC).", "LDA single point with carriers in VASP, 4 runs (12 atoms): 165 to 249 s each on 32 vCPUs (AMD EPYC, Intel Xeon).", "LDA single point and bands with carriers in VASP, 3 runs (12 atoms): 215 to 236 s each on 32 vCPUs (AMD EPYC, Intel Xeon)."]}